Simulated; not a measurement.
{"material": "amorphous SiO₂/largely crystalline HfO₂ with an oxide layer of Ce, at 3.6×10¹⁴ cations/cm²", "family": "thinner and thicker dipole layers between amorphous silica and largely crystalline hafnia", "design": {"dopant": "Ce", "codopant": null, "share": 50, "cations": 4}, "added_cations_1e14_per_cm2": {"Ce": 3.63}, "method": "Learned potentials made this structure. NEP89 quenched the two films, and PET-MAD relaxed them, and then, with every mass set to 25 u, melted the middle of the stack at 5000 K, held it at 3200 K for 4.5 ps, cooled it to 1400 K in 9 ps and then to 100 K, and relaxed it. r²SCAN at 500 eV (PAW, Γ point, dipole correction) then relaxed it for up to 12 steps, towards 0.12 eV/Å. Atoms tagged 0 stayed where the potentials put them, and those tagged 2 moved as one body. The undoped stacks' and crystalline oxides' values were calculated beforehand in the DFT code, with the same PAW files. A threshold shift is the vacuum step of a blank, which is the same stack with a layer of HfO₂, less this stack's. The blank's layer has as many cations as this one. What HSE06 adds to the blank is taken from a blank with eight. No cell was tested for whether bonds still join the silica to the hafnia.", "check_against_measurements": "At this dose the method failed its check. With La, Al and Y, mean shifts from the blank were 0.165 V off, where predicting no shift gives 0.166, though the three came out in the measured order. From the stack with no layer, which wasn't the check's zero, they were 0.05 V off. The measured values were interpolated or scaled from other doses, and the other elements and quantities are unchecked at this one. No measured shift was compared for Ce.", "limits": "There is no silicon channel, gate metal or fixed charge, and the layer was put at the interface by hand. The potentials have no explicit long-range electrostatics. PET-MAD's energies favour large dipoles more than r²SCAN's do, so it probably exaggerates differences between layers. The slab's free faces can set its gap. The melt's height is fixed by an assumed volume for each oxide, which the added thickness mostly repeats.", "note": "This is one small glass. Its step scatters from glass to glass by 0.6 to 1.2 V, depending on the layer, so only the mean of many is a prediction. A state's shares are as the DFT code divides it among the atoms, and another division would give other shares.", "zero_of_the_shifts": "The blank only adds HfO₂ to HfO₂, which should shift nothing, yet its vacuum step lies 0.21 ± 0.05 V from that of the stack with no layer, for an unknown cause. So the zero of these shifts is unsure by about that much, and those from the blank were mostly more negative than the measured ones.", "threshold_shift_of_all_cells_V": {"mean": -0.343, "standard_error": 0.061, "cells": 125, "mean_from_the_stack_with_no_layer": -0.133}, "r2SCAN": {"vacuum_step_hafnia_less_silica_eV": 0.107, "slab_gap_eV": 0.46, "highest_filled_state_shares": {"O": 0.95, "Si": 0.0, "Hf": 0.04, "Ce": 0.0}, "lowest_empty_state_shares": {"O": 0.03, "Si": 0.0, "Hf": 0.0, "Ce": 0.97}, "threshold_shift_V": -1.52, "largest_force_left_eV_per_angstrom": 0.174, "dopants": {"Ce": {"effective_coordination_number": 4.29, "oxygen_bond_angstrom": 2.203, "share_of_its_oxygens_on_Si": 0.17, "share_of_its_oxygens_on_Hf": 0.83}}, "Si_O_Si_bridges": 42, "oxygens_on_one_Si": 12, "O_O_bonds": 0}, "structure_from_the_learned_potentials": {"cell_angstrom": [10.5, 10.5, 28.0], "elements": "O O O O O Si Si Si Si O Si Si O O O O O O O O Si Si O O Si Si O O O O Si O O Si Si O O Si O O Si Si Si Si O Si O O O O O O Si Si O O O Si O O O O O Si O O O O O Si O O Hf O Hf Hf Hf Hf O O O O O O O O O O O Hf O O O O O O O O O O O O O O Hf Hf Hf O O O O O Hf Hf Hf O O O O O Hf Hf Hf Hf Hf Hf O Hf O Hf Hf O O O O O Hf Hf O O Hf O O O Ce O Ce Ce O O Ce O O O O O", "tags": "011010011110010011100101011000111100001111111011100001110000000000111001221111211121211221222121121212211212212121211212122122221122111121222112111111111111", "positions_angstrom": [[1.5, 6.109, 8.493], [1.11, 2.457, 11.93], [1.35, 10.259, 11.362], [9.453, 1.032, 5.166], [9.598, 3.875, 9.456], [4.208, 8.184, 6.171], [9.647, 2.476, 5.961], [9.462, 5.068, 10.583], [2.029, 8.958, 10.66], [3.539, 9.432, 10.174], [7.966, 3.79, 9.254], [3.072, 6.487, 8.36], [7.533, 4.379, 7.862], [4.061, 0.671, 14.826], [8.498, 3.562, 5.548], [2.8, 2.696, 7.485], [2.036, 1.58, 9.635], [3.483, 1.252, 11.74], [4.343, 6.074, 12.271], [9.347, 2.106, 7.524], [7.524, 4.675, 6.276], [1.091, 4.028, 12.389], [7.769, 8.031, 7.605], [1.301, 4.102, 13.988], [6.704, 9.218, 7.635], [0.327, 7.158, 8.825], [7.046, 2.479, 9.418], [3.265, 4.152, 5.401], [8.193, 6.123, 5.891], [9.105, 8.671, 5.365], [1.979, 1.275, 11.227], [8.339, 3.523, 14.763], [8.8, 0.558, 9.71], [7.645, 4.993, 15.206], [9.963, 10.041, 5.677], [0.976, 9.902, 5.158], [5.645, 8.907, 6.45], [2.952, 1.328, 8.35], [6.052, 0.421, 10.739], [7.969, 2.079, 11.72], [8.298, 7.613, 13.885], [3.056, 6.259, 11.342], [7.492, 1.266, 10.438], [6.649, 9.031, 15.972], [9.866, 6.509, 9.979], [2.338, 2.895, 5.928], [4.72, 9.219, 12.718], [3.651, 6.474, 9.852], [4.842, 2.92, 13.196], [3.351, 7.867, 7.524], [0.69, 3.065, 5.796], [9.98, 10.101, 7.3], [4.397, 5.188, 6.039], [4.918, 10.16, 9.715], [5.866, 9.065, 9.014], [0.802, 5.055, 16.674], [5.934, 4.643, 5.836], [2.359, 10.478, 5.773], [3.961, 5.355, 7.607], [3.424, 9.337, 5.351], [2.252, 0.192, 7.405], [2.692, 1.472, 5.178], [4.458, 0.77, 8.613], [8.807, 7.499, 6.498], [10.143, 7.243, 7.361], [4.354, 6.725, 5.424], [1.032, 8.5, 9.427], [10.108, 4.672, 11.996], [6.993, 7.406, 12.989], [9.003, 0.622, 8.081], [7.481, 0.161, 7.651], [2.19, 7.638, 11.599], [4.02, 5.014, 22.413], [5.17, 3.263, 22.838], [8.129, 8.126, 18.759], [4.857, 0.671, 13.036], [1.203, 8.706, 18.038], [7.694, 1.531, 15.334], [10.42, 3.273, 22.842], [8.19, 1.715, 17.357], [9.228, 6.406, 18.557], [6.104, 2.594, 16.246], [2.728, 3.271, 22.789], [2.43, 10.214, 17.112], [5.49, 5.015, 21.024], [6.991, 10.382, 19.136], [7.355, 5.06, 16.75], [5.489, 8.516, 21.022], [10.416, 10.272, 22.837], [10.388, 9.517, 14.68], [7.974, 10.27, 22.787], [8.016, 8.52, 20.83], [5.491, 1.518, 21.019], [9.592, 0.891, 14.938], [2.725, 10.268, 22.784], [1.697, 9.954, 14.255], [9.377, 3.772, 18.644], [2.769, 1.523, 20.83], [6.288, 5.008, 14.294], [2.767, 8.522, 20.825], [6.537, 0.088, 16.339], [5.167, 10.267, 22.834], [5.164, 6.765, 22.837], [9.683, 8.213, 13.319], [7.689, 4.922, 18.673], [1.355, 10.273, 21.312], [3.172, 9.391, 15.454], [8.018, 5.019, 20.832], [10.416, 6.769, 22.838], [1.483, 3.292, 19.144], [7.973, 6.773, 22.788], [0.328, 1.578, 17.367], [6.608, 3.267, 21.312], [6.186, 1.493, 18.13], [1.358, 3.273, 21.314], [2.798, 7.732, 16.978], [9.674, 9.349, 18.292], [8.02, 1.522, 20.831], [1.262, 10.46, 19.24], [7.977, 3.27, 22.789], [2.288, 1.538, 18.293], [4.018, 8.516, 22.41], [9.268, 8.52, 22.415], [0.405, 5.063, 18.648], [6.604, 6.767, 21.313], [9.271, 5.019, 22.416], [2.724, 6.772, 22.78], [4.023, 1.516, 22.413], [1.246, 6.903, 19.099], [5.034, 7.482, 13.48], [6.606, 10.268, 21.312], [0.239, 8.522, 21.025], [6.695, 1.215, 13.676], [6.612, 3.206, 19.151], [2.293, 2.537, 16.334], [4.238, 1.699, 17.993], [9.272, 1.522, 22.416], [2.268, 6.308, 15.782], [0.241, 1.526, 21.026], [2.769, 5.017, 20.828], [1.353, 6.771, 21.309], [0.423, 8.331, 16.156], [7.931, 8.893, 14.919], [0.239, 5.021, 21.023], [0.321, 2.945, 15.707], [7.021, 8.103, 17.177], [6.694, 3.586, 12.664], [4.224, 3.071, 15.486], [8.596, 6.221, 14.695], [3.072, 7.489, 14.379], [9.432, 1.084, 18.888], [6.76, 6.652, 19.277], [2.118, 4.941, 11.515], [7.773, 4.835, 10.594], [3.719, 5.06, 15.913], [5.253, 8.538, 15.309]]}, "structure_after_r2SCAN": {"cell_angstrom": [10.5, 10.5, 28.0], "elements": "O O O O O Si Si Si Si O Si Si O O O O O O O O Si Si O O Si Si O O O O Si O O Si Si O O Si O O Si Si Si Si O Si O O O O O O Si Si O O O Si O O O O O Si O O O O O Si O O Hf O Hf Hf Hf Hf O O O O O O O O O O O Hf O O O O O O O O O O O O O O Hf Hf Hf O O O O O Hf Hf Hf O O O O O Hf Hf Hf Hf Hf Hf O Hf O Hf Hf O O O O O Hf Hf O O Hf O O O Ce O Ce Ce O O Ce O O O O O", "tags": "011010011110010011100101011000111100001111111011100001110000000000111001221111211121211221222121121212211212212121211212122122221122111121222112111111111111", "positions_angstrom": [[1.5, 6.109, 8.493], [1.172, 2.556, 11.903], [1.395, 10.336, 11.402], [9.453, 1.032, 5.166], [9.68, 3.952, 9.413], [4.208, 8.184, 6.171], [9.647, 2.476, 5.961], [9.556, 5.115, 10.574], [2.053, 9.031, 10.691], [3.594, 9.484, 10.272], [8.04, 3.833, 9.256], [3.072, 6.487, 8.36], [7.533, 4.379, 7.862], [4.294, 1.037, 14.915], [8.498, 3.562, 5.548], [2.8, 2.696, 7.485], [2.164, 1.599, 9.704], [3.518, 1.335, 11.973], [4.413, 6.481, 12.392], [9.347, 2.106, 7.524], [7.524, 4.675, 6.276], [1.168, 4.082, 12.47], [7.769, 8.031, 7.605], [1.3, 4.04, 14.078], [6.704, 9.218, 7.635], [0.366, 7.205, 8.821], [7.174, 2.504, 9.46], [3.265, 4.152, 5.401], [8.193, 6.123, 5.891], [9.105, 8.671, 5.365], [2.07, 1.338, 11.308], [8.797, 3.655, 15.249], [8.832, 0.53, 9.703], [7.96, 5.064, 15.584], [9.963, 10.041, 5.677], [0.976, 9.902, 5.158], [5.645, 8.907, 6.45], [2.952, 1.328, 8.35], [6.09, 0.468, 10.708], [8.03, 1.932, 11.798], [8.489, 7.738, 14.23], [3.128, 6.405, 11.441], [7.544, 1.254, 10.446], [6.879, 9.227, 16.323], [9.92, 6.573, 10.001], [2.338, 2.895, 5.928], [5.03, 9.548, 12.899], [3.616, 6.489, 9.886], [5.29, 3.165, 12.915], [3.351, 7.867, 7.524], [0.69, 3.065, 5.796], [9.98, 10.101, 7.3], [4.397, 5.188, 6.039], [4.951, 10.188, 9.729], [5.871, 9.074, 9.017], [1.247, 5.308, 17.027], [5.934, 4.643, 5.836], [2.359, 10.478, 5.773], [3.961, 5.355, 7.607], [3.424, 9.337, 5.351], [2.252, 0.192, 7.405], [2.692, 1.472, 5.178], [4.458, 0.77, 8.613], [8.807, 7.499, 6.498], [10.143, 7.243, 7.361], [4.354, 6.725, 5.424], [1.094, 8.544, 9.42], [10.18, 4.715, 12.006], [7.141, 7.524, 13.385], [9.003, 0.622, 8.081], [7.481, 0.161, 7.651], [2.176, 7.731, 11.65], [4.488, 5.274, 22.787], [5.638, 3.523, 23.212], [8.475, 8.427, 19.104], [5.094, 1.019, 13.137], [1.62, 8.978, 18.424], [8.007, 1.712, 15.763], [10.888, 3.532, 23.216], [8.546, 1.942, 17.738], [9.621, 6.674, 18.875], [6.348, 2.804, 16.708], [3.196, 3.53, 23.163], [2.691, 10.524, 17.361], [5.958, 5.274, 21.398], [7.511, 10.612, 19.497], [7.646, 5.281, 17.111], [5.957, 8.776, 21.395], [10.884, 10.531, 23.211], [10.625, 9.611, 15.058], [8.442, 10.53, 23.161], [8.484, 8.779, 21.204], [5.959, 1.777, 21.393], [9.806, 0.935, 15.357], [3.193, 10.527, 23.158], [1.866, 10.239, 14.574], [9.788, 4.034, 18.943], [3.237, 1.782, 21.203], [6.603, 4.84, 14.674], [3.235, 8.781, 21.199], [6.83, 0.298, 16.684], [5.635, 10.526, 23.208], [5.633, 7.024, 23.21], [9.88, 8.345, 13.669], [8.101, 5.198, 19.036], [1.823, 10.532, 21.685], [3.449, 9.812, 15.693], [8.486, 5.278, 21.206], [10.884, 7.028, 23.212], [1.892, 3.554, 19.489], [8.441, 7.032, 23.161], [0.732, 1.866, 17.677], [7.077, 3.526, 21.686], [6.561, 1.736, 18.587], [1.826, 3.532, 21.687], [3.26, 8.065, 17.344], [10.095, 9.586, 18.559], [8.488, 1.782, 21.205], [1.678, 10.73, 19.586], [8.445, 3.53, 23.163], [2.703, 1.815, 18.654], [4.486, 8.775, 22.784], [9.736, 8.779, 22.789], [0.805, 5.34, 19.019], [7.072, 7.026, 21.687], [9.739, 5.278, 22.79], [3.192, 7.031, 23.154], [4.491, 1.776, 22.787], [1.667, 7.17, 19.434], [5.152, 7.814, 13.674], [7.074, 10.527, 21.686], [0.707, 8.781, 21.399], [6.908, 1.663, 14.087], [7.037, 3.465, 19.526], [2.826, 2.878, 16.708], [4.636, 1.673, 18.558], [9.74, 1.781, 22.79], [2.518, 6.79, 16.146], [0.709, 1.785, 21.4], [3.237, 5.276, 21.201], [1.822, 7.03, 21.683], [0.892, 8.385, 16.462], [8.178, 8.976, 15.312], [0.707, 5.28, 21.397], [0.777, 3.233, 16.087], [7.24, 8.374, 17.59], [7.231, 3.627, 12.894], [4.689, 3.477, 15.637], [8.815, 6.303, 14.954], [3.278, 7.904, 14.657], [9.836, 1.335, 19.249], [7.197, 6.919, 19.652], [2.254, 5.054, 11.74], [7.88, 4.848, 10.623], [3.91, 5.376, 15.789], [5.504, 8.832, 15.555]]}, "run_times": ["melt and quench of 2 cells with the learned potential PET-MAD, 64 runs (156 atoms): 2,606 to 5,207 s each on 4 vCPUs (AMD EPYC, Intel Xeon).", "r²SCAN relaxation, 128 runs (156 atoms): 310 to 4,120 s each on 16 vCPUs (AMD EPYC, Intel Xeon).", "HSE06 single point, 4 runs (156 atoms): 414 to 1,351 s each on 16 vCPUs (AMD EPYC)."]}